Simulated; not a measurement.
{"fragment": "MoNBr2", "formula": "MoNBr2", "face": "β-Mo₂N(001)", "about": "Part of a network of reactions for the thermal atomic layer deposition of Mo2N on itself. The slab was cut from the crystal at rev-vdW-DF2's lattice (a = 4.244, c = 7.987 Å), and is 10.3 Å thick, with its lowest 67% of atoms held and Mo and N outermost. In rev-vdW-DF2 it had the lowest surface energy of 12 endings with the film's own formula, of 8 low-index faces that aren't polar, each in its smallest cell. In rev-vdW-DF2's tests of this slab with Cl, CO and an adatom, a finer k-mesh than the energies' moved an energy of adsorption by up to 0.03 eV (1.3%), a wider cell (where the site was the same) by 0.01 eV (0.4%), and more held layers by 0.01 eV (0.6%), where the percentages are of those energies' mean size. In rev-vdW-DF2 3.5% of the bulk crystal's phonon modes are imaginary, down to 125i cm⁻¹, so it may distort, though this slab didn't. By that functional's static energies this ending would take up more N wherever the film is stable, so a lone fragment here binds to a face that would probably be partly covered. Vibrations are taken on a rigid slab, so by the reduced mass the stretch of a bond to one of its N, other than H's, can be a quarter or more too low. The film is taken to be this form of the crystal, though it may grow in another, or be amorphous.", "method": "Plane-wave PAW DFT. rev-vdW-DF2 made the structures and vibrations, from starts that learned potentials proposed, and r²SCAN+rVV10, optB88-vdW and RPBE are single points on those structures. optB88-vdW is close kin to rev-vdW-DF2, so their agreement shows little, and RPBE has no dispersion, so it binds large fragments too weakly. A star marks what is adsorbed. Each fragment is alone in its cell on a clean face, where a film that grows is crowded and rough. Energies are electronic, with no zero-point energy unless they say so. The slab is Mo72N36, with its lowest 72 atoms held, in a cell of 1.08 nm² by 25 Å, with a dipole correction. Its k-mesh is 2×2 shifted for structures and 3×3 shifted for energies, which are extrapolated from a Gaussian smearing of 0.2 eV. Each energy had a search for lower electronic states. rev-vdW-DF2's also tested for a magnet, and the other methods have spin only where it found one. Free molecules and solids were relaxed in rev-vdW-DF2 too, in cells and meshes of their own, and each method has one cutoff for them and the slab. Atoms count as bonded within 1.22 times the sum of their covalent radii plus 0.1 Å, and hollows of different stacking aren't told apart. Wavenumbers are with the slab held still, so by the reduced mass the stretch of a bond to one of its atoms is too low, by up to about half where that atom is much the lighter.", "search": "The learned potential PET-MAD relaxed 112 starts, which were made by docking it at random sites. It then tried 64 changes to the lowest. Another learned potential relaxed 144 more starts. DFT relaxed 5 of the proposed structures.", "known_errors": ["Against 9 binding energies of H, O and small molecules on Ru, Rh and Ir, derived from measurements, the mean absolute error was 0.33 eV (29% of the mean size) in rev-vdW-DF2, 0.49 (43%) in r²SCAN+rVV10, 0.33 (29%) in optB88-vdW and 0.29 (25%) in RPBE. In rev-vdW-DF2, all of them were too strong. RPBE's error is mostly that of NH₃ and two alkanes, which it binds too weakly or not at all. In rev-vdW-DF2, 7 differences between them of over 0.2 eV (0.61 on average) were 25% off, and 100% had the right sign. So rev-vdW-DF2 missed our pass mark (0.2 eV and 25%, with differences under 50% off and 85% right in sign). Trends between faces are barely tested. No measured case had a halogen, a precursor or a large ligand, or was on Mo or a compound.", "In all 26 whole reactions that were checked against tabulated enthalpies (of metal halides, carbonyls and RuO₄), all four methods put the way from the gaseous precursor to the film too far uphill, by a mean 1.6 to 1.9 eV a molecule (47% to 57% of the mean size). Their spread doesn't show this error, and how it's shared among the steps is unknown.", "A random 75 early fragments were searched again, about three times as hard and from another seed. In rev-vdW-DF2 that found a state over 0.1 eV lower (3% of a mean formation energy) in 6 of them, by at most 0.8 eV. The larger ones among them had had about 50 to 65 starts on PET-MAD, where later ones have 112."], "first_starts_that_became_something_else_on_PET-MAD": {"MoNBr* + Br*": 25}, "formation_energy_eV": {"reaction": "Mo(solid) + 2 HBr(g) + NH3(g) → MoNBr2* + 2.5 H2(g)", "rev-vdW-DF2": -3.19, "r²SCAN+rVV10": -3.43, "optB88-vdW": -3.45, "RPBE": -2.0, "range": "1.45 eV, 48% of their mean size (0.26 eV without RPBE)", "signs": "agree"}, "in_rev-vdW-DF2": {"bonded": "Mo to 4 Mo; Br to 1 Mo (×2); N to 1 Mo", "bonds_to_the_slab_Å": {"Mo1–Mo(s)": [2.73, 2.9, 2.9, 3.19], "Br2–Mo(s)": [2.67], "Br3–Mo(s)": [2.67], "N4–Mo(s)": [2.05]}, "own_bonds_Å": {"Mo1–Br2": 2.55, "Mo1–Br3": 2.55, "Mo1–N4": 1.72}, "bader_charge_e": -0.89, "bader_charges_e": {"Mo1": 1.04, "Br2": -0.51, "Br3": -0.51, "N4": -0.92}, "work_function_eV": {"clean": 4.15, "with_it": 4.41}, "d_band_centre_of_the_bonded_atoms_when_clean_eV": -0.3, "largest_move_of_a_slab_atom_Å": 0.14, "wavenumbers_cm-1": "51 57 70 93 125 126 147 191 246 300 439 874", "poses_and_their_eV_above_it_on_the_structures_mesh": [["Mo to 4 Mo; Br to 1 Mo (×2); N to 1 Mo", 0.0], ["Mo to 4 Mo; Br to 2 Mo; Br to 1 Mo; N to 2 Mo", 0.11], ["Mo to 4 Mo; Br to 1 Mo (×2); N to 1 Mo", 0.25], ["Mo to 4 Mo; Br to 2 Mo; Br to 1 Mo; N to 1 Mo", 0.26]], "structure_Å": "Mo1 0.00 0.00 1.82; Br2 -1.36 2.07 2.44; Br3 2.06 -1.36 2.44; N4 -1.22 -1.21 1.79; Mo(s) 1.70 1.68 -0.30; Mo(s) -1.25 -1.25 -0.27; Mo(s) -1.19 1.71 -0.20; Mo(s) 1.70 -1.21 -0.20"}, "doubts": ["Some of these results are doubtful; see the notes after them."], "notes_on_the_results": {"doubts": ["In DFT 1 of its 5 starts didn't stay whole, and the lowest of those became MoNBr* + Br*, so this minimum may be a high and short-lived one, whose energy is no guide to how strongly the face binds it."]}, "run_times": ["a search for a fragment's poses with the learned potential PET-MAD (112 atoms): 674 s on 16 vCPUs (AMD EPYC).", "relaxations with a learned potential, and not DFT (112 atoms): 20 s on one shared H100.", "rev-vdW-DF2 relaxation of a slab, 6 runs (108 to 112 atoms): 56 to 796 s each on 16 vCPUs (AMD EPYC).", "rev-vdW-DF2 single point on a slab, with a search for lower electronic states, 3 runs (108 to 112 atoms): 35 to 668 s each on 16 vCPUs (AMD EPYC, Intel Xeon).", "r²SCAN+rVV10 single point on a slab, with a search for lower electronic states, 2 runs (108 to 112 atoms): 332 to 437 s each on 16 vCPUs (Intel Xeon).", "optB88-vdW single point on a slab, with a search for lower electronic states, 2 runs (108 to 112 atoms): 168 to 247 s each on 16 vCPUs (Intel Xeon).", "RPBE single point on a slab, with a search for lower electronic states, 2 runs (108 to 112 atoms): 121 to 180 s each on 16 vCPUs (Intel Xeon).", "rev-vdW-DF2 force constants of an adsorbate by finite differences in the DFT code (112 atoms): 1,669 s on 16 vCPUs (Intel Xeon)."]}